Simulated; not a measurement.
{"formula": "NiRh3B3", "space_group": "R-3", "property": "relaxed structure and formation energy", "method": {"name": "r²SCAN", "program": "dft", "known_error": "On alloys and other crystals with few anions or none in our tests, it missed measured formation enthalpies by 0.05 eV per atom and volumes by 1.5% on average. Its competing phases and elements may have used any of our builds. Put on one zero, their energies agreed within 0.13 meV per atom in nine of ten, but about one magnetic run in fifty ended in another state."}, "notes": ["A learned potential took the relaxation's first steps, and DFT finished it. No distortion of lower symmetry was looked for, except any that an order of spins or orbitals brings, so the crystal may be unstable against one.", "The hull is built from a list of measured and predicted phases of these elements, in the same method. Most of those were relaxed by a learned potential and then loosely by DFT, which in a few left the potential's cell as it was.", "In our tests the cohesive energies of 22 transition metals missed by 0.4 eV per atom on average, and a compound carries its elements' errors in proportion.", "The states at the Fermi level are averaged over about 0.1 eV.", "The formation energy is relative to ferromagnetic fcc Ni, fcc Rh and α-rhombohedral B.", "Our list of phases has no other structure of this formula, so none was compared."], "structure": {"cell": {"a": 6.433, "c": 12.094}, "sites": [["Ni", "6c", 0, 0, 0.1944], ["Rh", "18f", 0.0371, 0.2807, 0.5952], ["B", "18f", 0.0157, 0.5957, 0.5653]], "relaxed_in": "r²SCAN", "before_relaxation": {"source": "a calculated one from the Alexandria database", "space_group": "R-3", "cell": {"a": 6.508, "c": 12.135}, "sites": [["Ni", "6c", 0, 0, 0.1966], ["Rh", "18f", 0.0394, 0.2806, 0.5955], ["B", "18f", 0.0176, 0.5949, 0.5643]]}}, "values": {"formation_energy_eV_per_atom": -0.345, "energy_above_hull_meV_per_atom": 45, "cohesive_energy_eV_per_atom": 5.99, "band_gap_eV": 0.0, "states_at_fermi_level_per_eV_per_atom": 0.31, "unenhanced_sommerfeld_coefficient_mJ_per_K2_per_mol_of_atoms": 0.74, "density_g_per_cm3": 9.19, "volume_Å3_per_atom": 10.32, "magnetic_order": "none", "dimensions_of_bonding": 3, "is_polar": false, "nearest_neighbours_Å": {"B–B": 1.95, "Ni–B": 2.08, "Rh–B": 2.1}, "neighbours": {"Ni": "6 B (3 at 2.08 and 3 at 2.17 Å) and 6 Rh at 2.70 Å", "Rh": "5 B (4 at 2.10 to 2.19 and 1 at 2.61 Å), 2 Ni at 2.70 Å and 7 Rh (2 at 2.84, 3 at 2.86 and 2 at 2.94 Å)", "B": "1 B at 1.95 Å, 2 Ni at 2.08 and 2.17 Å and 5 Rh (4 at 2.10 to 2.19 and 1 at 2.61 Å)"}, "shortest_distances_of_other_pairs_Å": {"Ni–Ni": 3.77}, "lowest_mixture_of_other_formulas": [{"formula": "Rh5B4", "space_group": "P6_3/mmc", "share_of_atoms": 0.643, "formation_energy_eV_per_atom": -0.413, "structure_is_from": "the Materials Project"}, {"formula": "Ni2B", "space_group": "I4/mcm", "share_of_atoms": 0.214, "formation_energy_eV_per_atom": -0.288, "structure_is_from": "the Materials Project"}, {"formula": "RhB", "space_group": "P6_3/mmc", "share_of_atoms": 0.143, "formation_energy_eV_per_atom": -0.435, "structure_is_from": "the Materials Project"}], "energy_above_that_mixture_meV_per_atom": 45}, "notes_on_the_results": {"notes": ["The relaxed crystal is itself among the listed phases, one from Alexandria.", "No lower state came from starting with parallel spins."]}, "run_times": {"relaxation_and_ground_state": ["The learned potential PET-OMat, first guess at the structure, which DFT may not use (14 atoms): 8 s on 4 vCPUs (Intel Xeon).", "r²SCAN single point, 4 runs (14 atoms): from 8 s (81 k-points, spin-polarised) to 63 s (7×7×7 k-mesh, spin-polarised, light settings) on 4 vCPUs, summing to 93 s.", "r²SCAN single point (14 atoms, 640 k-points): 9 s on 16 vCPUs (Intel Xeon).", "r²SCAN relaxation (14 atoms, 7×7×7 k-mesh, 5 steps): 12 s on 4 vCPUs (AMD EPYC 9R45).", "r²SCAN single point with band energies (14 atoms, 7×7×7 k-mesh, bands at 240 k-points): 17 s on 16 vCPUs (AMD EPYC).", "Together these used 14 vCPU-minutes."]}}